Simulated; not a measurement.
{"formula": "AlSbTe3", "space_group": "P2_1/m", "property": "effective masses", "method": {"name": "r²SCAN+rVV10 without spin–orbit coupling or phonons, as the bare bands' conductivity masses, averaged over each edge's carriers at 300 K", "program": "The DFT code and BoltzTraP2 26.3.1", "known_error": "Our tests don't cover masses that fail their checks, or that are from a gap under 0.1 eV."}, "notes": ["The remaining notes are on the crystal's structure and ground state.", "Without spin–orbit coupling, a narrow gap in r²SCAN+rVV10 of a compound of Sb, Te, Hg or Tl can be too wide as well as too narrow."], "caution": "Some of these results are doubtful; see the notes after them.", "structure": {"cell": {"a": 8.065, "b": 4.054, "c": 10.854, "beta": 92.08}, "sites": [["Al", "2e", 0.046, 0.25, 0.3838], ["Sb", "2e", 0.2884, 0.25, 0.9284], ["Te", "2e", 0.4933, 0.25, 0.1766], ["Te", "2e", 0.7756, 0.25, 0.521], ["Te", "2e", 0.9976, 0.25, 0.1515]], "relaxed_in": "r²SCAN+rVV10", "starting_structure": "a calculated one from the Alexandria database"}, "values": {"electron_mass_mₑ": null, "hole_mass_mₑ": null}, "ground_state": {"method": "r²SCAN+rVV10", "program": "dft", "energy_above_hull_meV_per_atom": 113, "magnetic_order": "none"}, "notes_on_the_results": {"notes": ["Carrier masses, by BoltzTraP2 on the DFT code's bands in r²SCAN+rVV10 without spin–orbit coupling, whose gap is 0.07 eV. They are averaged over the carriers in all of a band edge's valleys at 300 K, with one relaxation time. Below, k is in the reciprocal axes of the conventional cell. The figures in these notes are only a guide, and aren't given as values.", "Electrons, whose edge lies at a point near k = (0.01, 0, −0.28): 0.11 mₑ along a, 0.20 along b and 7.70 normal to the ab plane, with a harmonic mean of 0.21. Within the layers the mass runs from 0.20 mₑ along b to 0.32 along [101], with a harmonic mean of 0.25. Their density-of-states mass, with all bands and valleys, is 0.53 mₑ. At the edge's own wavevector, the next band lies 1.19 eV higher. Among the states within 0.1 eV of the edge, that vertical distance falls to about 0.97 eV.", "Holes, whose edge lies at a point near k = (0.5, 0.11, −0.07): 0.34 mₑ along b, 0.47 along a and 5.34 along c, with a harmonic mean of 0.57. Within the layers the mass runs from 0.34 mₑ along b to 1.14 along [101], with a harmonic mean of 0.53. Their density-of-states mass, with all bands and valleys, is 1.38 mₑ. At the edge's own wavevector, the next band lies 0.56 eV lower. Among the states within 0.1 eV of the edge, that vertical distance falls to about 0.25 eV.", "With a gap under 0.1 eV the masses are unsure, since a slight error in the levels could close it, or change a light mass greatly.", "The remaining notes are on the crystal's structure and ground state.", "Spin–orbit coupling takes the ground state's density of states at the Fermi level from 0.00 to 0.05 per eV per atom."]}, "run_times": {"this_property": ["r²SCAN+rVV10 single point with band energies, 6 runs (10 atoms, 72 k-points): from 9 s (bands at 46 k-points) to 34 s (bands at 320 k-points) on 16 vCPUs (AMD EPYC), summing to 2.4 min.", "r²SCAN+rVV10 single point with band energies (10 atoms, 72 k-points, bands at 2 k-points): 12 s on 4 vCPUs (AMD EPYC).", "BoltzTraP2, band interpolation and Boltzmann transport (10 atoms, 3 bands, 739 irreducible k-points): 18 s on 4 vCPUs (AMD EPYC).", "Together these used 40 vCPU-minutes."]}}